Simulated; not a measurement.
{"formula": "VFe4Ge", "space_group": "C2/m", "property": "magnetocrystalline anisotropy and orbital moments", "method": {"name": "r²SCAN with spin–orbit coupling, in the projected form, by second variation, summed by tetrahedra, without the spins' canting", "program": "dft", "known_error": "On 20 ferromagnetic metals in our tests, given their measured structures and orders, it had the measured easy direction for 16 and the anisotropy constant within a factor of two for 10, but another order can reverse its sign. r²SCAN has no unique form for spins that can tilt. On 60 random magnets with small cells, in the DFT code but with smearing, older PAW data and coarser k-meshes, the spin–orbit part in its multicollinear form, which we trust less, differed from the projected form's by a median of 21%, and had the other sign for 6."}, "notes": ["In the calculated order, spins are parallel out to 2.48 Å, and opposed in all of the Fe2–V pairs at 2.51 Å and in all of the Fe1–V pairs at 2.54 Å. An element's sites are numbered as they come in the structure. The real crystal's pattern can be another.", "The anisotropy field is 2K/M, the magnetic hardness is √(K/μ₀M²), and the bound on the energy product is for a coercivity as large as that field.", "The anisotropy is for 0 K, and includes the dipolar energy. We haven't tested the orbital moments against measurements.", "The remaining notes are on the crystal's structure and ground state.", "r²SCAN puts the magnetic metals Cr, Fe and Co too low in energy beside many of their compounds, so one that has been made can seem unstable, most of all where that element is among its competing phases.", "r²SCAN can give a metal moments that are too large, or that the real one lacks, and can choose the wrong order."], "structure": {"cell": {"a": 8.854, "b": 3.046, "c": 5.758, "beta": 108.7}, "sites": [["V", "2a", 0, 0, 0], ["Fe", "4i", 0.327, 0, 0.6677], ["Fe", "4i", 0.3314, 0, 0.1599], ["Ge", "2c", 0, 0, 0.5]], "relaxed_in": "r²SCAN", "starting_structure": "a calculated one from the Alexandria database"}, "values": {"anisotropy_constant_MJ_per_m3": 0.75, "anisotropy_energy_meV_per_magnetic_atom": 0.069, "easy_axis": "b", "hard_axis": "[3 0 −1]", "direction_is_clear_of_the_k_point_error": true, "anisotropy_field_T": 1.4, "magnetic_hardness_parameter": 0.74, "bound_on_the_energy_product_kJ_per_m3": 339, "spin_magnetisation_T": 1.31, "orbital_moments_μB": {"spins along b": {"V": -0.028, "Fe1": 0.06, "Fe2": 0.06}, "spins along [103]": {"V": -0.025, "Fe1": 0.058, "Fe2": 0.054}}}, "ground_state": {"method": "r²SCAN", "program": "dft", "energy_above_hull_meV_per_atom": 82, "magnetic_order": "ferrimagnetic"}, "notes_on_the_results": {"notes": ["Spin–orbit coupling is added to the collinear state by second variation. In r²SCAN the spin moments within atomic spheres are V −1.35, Fe1 2.61, Fe2 2.51, Ge −0.05 μB. The magnetic atoms are taken to be those of V, Fe1 and Fe2.", "The easiest direction is b. Spins along [103] cost 0.069 meV per magnetic atom more, and along [3 0 −1], the hardest, 0.114. The barrier between the first two is K = 0.75 MJ/m³, to within about 0.04 from the k-points and how they are summed.", "In meV per magnetic atom, the energy along [103] less that along b is made of +0.057 from spin–orbit coupling in second variation with smearing, +0.008 from removing the smearing and +0.004 from the dipolar fields between the atoms (without a sample's shape). Half the change in each element's spin–orbit energy is V +0.004, Fe +0.050, Ge +0.002. That splits what two elements cause together equally between them, and would add up to the first part if second order were exact.", "Orbital moments are means over a site's atoms, projected on orthogonalised (Löwdin) atomic orbitals, in second variation, and positive where parallel to the atom's spin.", "The dipolar part is summed over the spin density of the run without spin–orbit coupling. It leaves out each atom's field on itself, taking an atom to be all the points that lie nearest to it.", "In its projected form, r²SCAN sees the spin density only along the direction that is being tested, so a tilt of the spins away from that direction has no exchange field. Symmetry lets the spins cant when they lie along some of these directions. The projected form leaves out the energy of that canting, which can exceed the whole anisotropy, and reverse its sign.", "The finest k-mesh has 4,608 points. The directions' energies are summed on it by tetrahedra, which have no smearing but converge more slowly with the k-mesh. The density, the spin and orbital moments and the elements' shares have a Gaussian smearing of 0.1 eV. The PAW data and the cutoff, of 561 eV, are the defaults of the DFT code."]}, "run_times": {"this_property": ["r²SCAN single point (6 atoms, 576 k-points, spin-polarised): 57 s on 4 vCPUs (Intel Xeon).", "NumPy and SciPy, dipolar sum over the spin density: 6 s on 4 vCPUs (Intel Xeon).", "r²SCAN single point with force-theorem magnetic anisotropy, continued from the converged state (6 atoms, 576 k-points, 4,608-point k-mesh for the non-self-consistent bands, spin-polarised): 7.9 min on 4 vCPUs (Intel Xeon).", "Together these used 36 vCPU-minutes."]}}